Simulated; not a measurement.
{"series": "Guests put into the same voids of amorphous TaB₂, in which only the guest changes", "guest": "Y", "host": "amorphous TaB₂", "what": "One extra Y atom, put in turn into each cell's roomiest void and the roomiest that lies 4.5 Å or more from that, and the lowest way that was found out of the place in which it comes to rest. That can be the site of a host atom, which it has pushed away. These are single hops, often uphill or with neighbours moving too, and not a path across the film.", "method": "Plane-wave PAW DFT in our DFT code, in neutral cells at the host's own lattice, with a Gaussian smearing of 0.1 eV and no vibrational terms. r²SCAN relaxed the atoms to about 0.025 eV/Å, and ran climbing-image elastic bands to 0.06, at the one k-point (¼, ¼, ¼) and without the program's default test that a top has only one unstable direction. Its energies are single points with a search for lower electronic states, on a shifted 2×2×2 mesh, with a smooth cutoff centred on 510 eV, and are extrapolated to no smearing. PBEsol and RPBE have the same structures, scaled to the host's volume in that functional, with no relaxation or search of their own, so a very low barrier can come out negative. They start from r²SCAN's state, or for a foreign guest from V to Ni afresh, with a moment on it.", "search": "The learned potential PET-MAD-S 1.6 let the guest fall, up to six times, to any lower state that it found within 2 Å or behind a barrier under 0.3 eV. It then pulled it in up to 16 directions until it rested in a well 2 Å or more away, and relaxed up to six of those paths. r²SCAN ran up to four of the lowest. From r²SCAN's start, another learned potential then made bands to up to 32 points around the guest, and r²SCAN ran up to three of the lowest. Where r²SCAN met a lower start, both searches proposed again from there, for up to six rounds in all. r²SCAN's lowest band from the last start that moves the guest 1.8 Å or more is given, with any that ends in a well preferred.", "definitions": "The solution energy is the cell's with the guest, less the host's and that of an atom of the guest's element. Where the host relaxed to a lower state once the guest was taken out, that state is the reference (host_settled_by_eV). The barrier is the path's top over its start, and the top over the element is the sum of those two. Any settling of the glass along the path counts in its top and end. An element's reference is its crystal, relaxed in each functional: hexagonal close-packed Y (μB an atom: 0.7 in r²SCAN, though the real metal is no magnet). A rate is (kT/h) exp(−barrier/kT), with that prefactor assumed, for a guest that is already at the start. It ignores the hop back, and so is no rate of diffusion. Neighbours lie within 0.45 Å of the sum of the two covalent radii. Charges and volumes are Bader's, and are null where the program warned of unstable basins at or beside the guest, and for Be, whose charges proved erratic. Moments are Hirshfeld's, and in a host that is otherwise no magnet a small one on the cell alone may be an artefact. atoms_near lists those within 3.6 Å of the guest, by their x, y and z from it in Å. band is at the one k-point, and gives each image's distance of the guest from its start in Å, and its energy in eV. Of the other bands, an unfinished one was usually stopped as too high, so its top is no saddle, and one to no well ends under 0.05 eV below its top. band's_warnings are the program's own codes. estimated_change_at_a_relaxed_volume_eV comes from the pressures and the bulk modulus, and isn't included in any value.", "lab_check": "This missed its check. It rests on three loose measurements of Cu's activation energy, with a mark of 25% on average. The last probably includes the energy of solution, and our mean top over the element is 58% under it. We found no value that we could use for amorphous Ta–N, Ta–Si–N, Ti–Si–N, W–N or a carbide. In 32 scored cases in metallic glasses the same barrier was on average 53% off, and too low in all. So these single hops' barriers and rates shouldn't be taken for those of long-range diffusion. No solution energy was checked.", "known_errors": "Sites differ, so in nitrides and carbides a case's mean solution energy has a standard error of about 0.24 eV (34% of its typical size), and its mean barrier one of 0.23 eV (18%). In other hosts those are 0.16 eV (26%) and 0.18 eV (16%). A missed path leaves a barrier too high, and a missed site leaves a solution energy too high and usually its barrier too low. A settling of the glass that no run exposed counts as binding, and leaves a solution energy too low. The later rounds of the search lowered the first round's top by over 0.1 eV in 161 of 791 voids. In 5% of hops the motion across the top is chiefly the host's, so the barrier of the guest's own step may differ. In 15 cases, a search twice as hard from another seed moved 90 solution energies by a mean of 0.24 eV (31% of their mean size): 22 down and 14 up by over 0.1 eV, and at worst by 2.0. It moved 88 barriers by a mean of 0.29 eV (22% of their mean size): 22 down and 24 up by over 0.1 eV, and at worst by 2.5. It moved those 15 cases' mean barriers by a mean of 0.16 eV (12% of their mean size). Going from the one k-point to the mesh moved 1309 barriers of voids and vacancies by a mean of 0.05 eV (5% of their mean size), and a 3×3×3 mesh then moved 16 voids' barriers by a mean of 0.02 eV (1% of their mean size). VASP's r²SCAN, on the same structures, differed from 23 barriers by a mean of 0.005 eV (0.5% of their mean size). The test of a top's order left 13 voids' barriers unchanged, 12 of them in metallic glasses. Three more, in trial cells of nitrides, gave no comparison, as the repeat found a lower start. No larger cell was tried.", "the_host": {"cells": "3 periodic cells with no surface, chosen from four or five for a low energy and no strong Bragg peak, though so small a cell can be partly ordered or demixed. Learned potentials quenched them from the melt (NEP89, under 1 GPa, at about 40 K/ps). The learned PET-MAD-S 1.6 annealed each briefly and kept whichever of 520 or more local disturbances, swaps of unlike atoms among them, lowered it, and r²SCAN relaxed it to about zero stress. Such a glass can still settle further, and a deposited film can be more porous, less pure or crystalline.", "atoms_in_a_cell": {"B": 80, "Ta": 40}, "in_r²SCAN_without_spin": {"density_g_cm3": 11.28, "one_cell's_rough_bulk_modulus_GPa": 250, "states_at_the_Fermi_level_per_eV_and_atom": 0.24, "mean_Bader_charges_e": {"B": -0.72, "Ta": 1.44}}}, "over_the_voids": {"solution_energy_eV": {"count": 6, "mean": {"r²SCAN": 0.84, "PBEsol": 0.59, "RPBE": 0.82}, "r²SCAN's_range": [-0.53, 1.97], "r²SCAN's_standard_error": 0.38, "methods'_agreement_beyond_0.05_eV": {"on_each_member's_sign": {"agree": 5, "disagree": 1}, "on_each_pair's_order": {"agree": 15, "disagree": 0}}}, "barrier_eV": {"count": 4, "mean": {"r²SCAN": 3.64, "PBEsol": 3.72, "RPBE": 3.43}, "r²SCAN's_range": [1.59, 6.61], "r²SCAN's_standard_error": 1.07, "methods'_agreement_beyond_0.05_eV": {"on_each_member's_sign": {"agree": 4, "disagree": 0}, "on_each_pair's_order": {"agree": 6, "disagree": 0}}}, "top_over_the_element_eV": {"count": 4, "mean": {"r²SCAN": 4.37, "PBEsol": 4.2, "RPBE": 4.12}, "r²SCAN's_range": [2.75, 7.22], "r²SCAN's_standard_error": 1.03, "methods'_agreement_beyond_0.05_eV": {"on_each_member's_sign": {"agree": 4, "disagree": 0}, "on_each_pair's_order": {"agree": 6, "disagree": 0}}}}, "voids": [{"cell": 1, "solution_energy_eV": {"r²SCAN": 1.16, "PBEsol": 0.95, "RPBE": 1.1}, "barrier_eV": {"r²SCAN": 1.59, "PBEsol": 1.77, "RPBE": 1.57}, "top_over_the_element_eV": {"r²SCAN": 2.75, "PBEsol": 2.72, "RPBE": 2.67}, "end_over_start_eV": {"r²SCAN": 1.36, "PBEsol": 1.2, "RPBE": 1.27}, "log10_of_the_hop's_rate_per_s": {"100 °C": {"r²SCAN": -8.5, "PBEsol": -11.0, "RPBE": -8.3, "spread": 2.7}, "400 °C": {"r²SCAN": 1.3, "PBEsol": -0.1}}, "in_r²SCAN": {"start's_distance_from_the_void_Å": 1.0, "at_the_start": {"neighbours": {"B": {"count": 12, "shortest_Å": 2.29, "mean_Å": 2.7}, "Ta": {"count": 10, "shortest_Å": 2.75, "mean_Å": 3.44}}, "charge_e": 1.61, "volume_Å³": 12.4, "moment_μB": 0.0, "atoms_near": "B -1.64 0.60 1.48; B 0.98 1.47 -1.69; B -0.26 0.17 2.45; B -0.45 1.82 1.82; B -1.13 -2.36 -0.01; B -2.63 -0.06 0.28; B 0.33 0.19 -2.62; Ta 2.14 -0.80 -1.53; B 2.76 -0.07 0.60; B -2.50 -0.20 -1.35; B 2.27 -1.65 0.61; B 1.23 2.33 1.56; B 2.26 1.03 1.83; Ta -0.86 -1.94 -2.32; Ta -1.43 -1.78 2.23; Ta -0.04 3.19 -0.29; Ta 0.70 -3.21 0.30; Ta 2.69 2.08 -0.29; Ta 1.78 -1.18 2.79"}, "host_atoms_displaced_over_1_Å_at_the_start": {"B": 3, "Ta": 1}, "rise_in_the_cell's_pressure_on_insertion_GPa": 5.14, "estimated_change_at_a_relaxed_volume_eV": {"solution_energy": -0.37, "barrier": -0.15}, "at_the_top": {"neighbours": {"B": {"count": 8, "shortest_Å": 2.38, "mean_Å": 2.53}, "Ta": {"count": 10, "shortest_Å": 3.0, "mean_Å": 3.42}}, "charge_e": 1.64, "volume_Å³": 12.9, "moment_μB": 0.0, "atoms_near": "B -0.88 0.41 2.17; B 1.49 1.27 -1.43; B -2.12 -0.31 1.17; B -0.62 -2.39 0.20; B 0.86 -0.01 -2.39; B -2.54 0.51 -0.18; B 0.15 1.71 2.00; B 0.72 0.10 2.65; Ta 2.57 -1.02 -1.17; Ta -0.32 -2.21 -2.09; Ta 0.50 3.04 -0.08; Ta -0.81 -1.84 2.50; B -0.68 -0.10 -3.21; B 3.20 -0.27 0.89; B 1.75 2.21 1.79; Ta -1.89 2.41 1.48; B 2.56 0.74 2.15; B 2.80 -1.88 0.92; B -2.17 -0.83 -2.67; Ta -2.36 2.35 -1.28"}, "moving_most_across_the_top": "B, 2.6 Å from the guest", "at_the_end": {"neighbours": {"B": {"count": 10, "shortest_Å": 2.31, "mean_Å": 2.49}, "Ta": {"count": 8, "shortest_Å": 2.77, "mean_Å": 3.28}}, "charge_e": 1.46, "volume_Å³": 11.7, "moment_μB": 0.0}, "jump_Å": 1.84, "neighbours_left_behind": 9, "other_atoms_that_moved_over_1_Å": ["B 1.9", "B 1.1"], "band": [[0.0, 0.0], [0.1, 0.15], [0.2, 0.49], [0.4, 1.27], [0.6], [1.1, 1.19], [1.5, 0.84], [1.6, 0.73], [1.8, 1.31], [1.9, 1.04], [1.8, 0.95]], "band's_warnings": ["neb_end_point"], "other_bands'_tops_eV": ["4.00 (unfinished)"], "moved_with_spin": false, "rise_in_the_cell's_pressure_from_start_to_top_GPa": 0.92}}, {"cell": 1, "solution_energy_eV": {"r²SCAN": 1.66, "PBEsol": 1.24, "RPBE": 1.61}, "barrier_eV": {"r²SCAN": 2.89, "PBEsol": 2.78, "RPBE": 2.67}, "top_over_the_element_eV": {"r²SCAN": 4.55, "PBEsol": 4.01, "RPBE": 4.28}, "end_over_start_eV": {"r²SCAN": 1.73, "PBEsol": 1.69, "RPBE": 1.58}, "log10_of_the_hop's_rate_per_s": {"100 °C": {"r²SCAN": -26.2, "PBEsol": -24.6, "RPBE": -23.1, "spread": 3.1}, "400 °C": {"r²SCAN": -8.5, "PBEsol": -7.6, "RPBE": -6.8, "spread": 1.7}}, "in_r²SCAN": {"start's_distance_from_the_void_Å": 0.6, "at_the_start": {"neighbours": {"B": {"count": 12, "shortest_Å": 2.41, "mean_Å": 2.65}, "Ta": {"count": 7, "shortest_Å": 2.92, "mean_Å": 3.19}}, "charge_e": 1.56, "volume_Å³": 12.4, "moment_μB": 0.0, "atoms_near": "B 1.10 1.74 -1.26; B -2.05 0.90 1.15; B 1.40 -1.35 -1.61; B 1.74 0.24 -1.91; B -2.51 0.43 -0.51; B 2.08 0.04 1.63; B -0.92 0.67 2.43; B -1.80 0.29 -2.04; B 0.22 -2.44 -1.23; B 0.91 2.60 0.16; B 0.73 -0.15 2.69; B -0.64 -2.73 0.18; Ta 1.66 -2.24 0.85; Ta -1.96 -1.34 1.74; Ta -1.10 2.41 -1.30; Ta 2.99 1.27 -0.13; Ta -0.31 -0.99 -3.08; Ta -2.36 -2.11 -1.36; B 0.32 1.58 3.09; Ta -0.89 3.00 1.68"}, "host_atoms_displaced_over_1_Å_at_the_start": {"B": 2}, "rise_in_the_cell's_pressure_on_insertion_GPa": 4.1, "estimated_change_at_a_relaxed_volume_eV": {"solution_energy": -0.23, "barrier": -0.14}, "at_the_top": {"neighbours": {"B": {"count": 10, "shortest_Å": 2.42, "mean_Å": 2.67}, "Ta": {"count": 7, "shortest_Å": 2.7, "mean_Å": 3.28}}, "charge_e": 1.44, "volume_Å³": 13.0, "moment_μB": 0.0, "atoms_near": "B 2.32 0.41 -0.56; B -1.62 1.77 -0.37; B 2.03 -1.20 -0.91; B -0.85 1.54 -1.86; B -1.03 1.99 1.29; B -0.94 -2.24 1.05; B 0.53 -2.58 0.34; Ta -0.93 -0.32 2.51; B 1.81 2.06 -0.85; Ta 0.89 0.46 -2.70; B -2.42 -1.38 0.83; Ta -2.08 -0.47 -2.04; B 1.33 0.77 2.66; Ta 2.66 -0.94 1.39; B 0.02 1.88 2.67; B 1.44 -2.01 -2.31; B -0.21 -1.83 -2.86; B -2.64 1.44 1.97; Ta -0.02 3.47 -0.94"}, "moving_most_across_the_top": "B, 2.7 Å from the guest", "at_the_end": {"neighbours": {"B": {"count": 9, "shortest_Å": 2.42, "mean_Å": 2.68}, "Ta": {"count": 8, "shortest_Å": 2.84, "mean_Å": 3.27}}, "charge_e": 1.53, "volume_Å³": 13.4, "moment_μB": 0.0}, "jump_Å": 2.53, "neighbours_left_behind": 10, "other_atoms_that_moved_over_1_Å": ["B 2.0", "Ta 1.4", "B 1.0"], "band": [[0.0, 0.0], [0.1, 0.21], [0.0, 0.07], [0.1, 0.29], [0.1, 0.86], [0.5, 1.45], [1.0, 2.11], [1.2, 2.11], [1.7], [1.9, 1.99], [2.5, 1.42]], "other_bands'_tops_eV": ["2.56 (to no well)"], "moved_with_spin": false, "rise_in_the_cell's_pressure_from_start_to_top_GPa": 1.04}}, {"cell": 2, "took_the_site_of_a_host_atom": "Ta", "no_barrier": "The search confirmed no path to another well. That sets no bound on its barrier.", "solution_energy_eV": {"r²SCAN": 1.97, "PBEsol": 1.66, "RPBE": 1.92}, "in_r²SCAN": {"start's_distance_from_the_void_Å": 1.9, "at_the_start": {"neighbours": {"B": {"count": 10, "shortest_Å": 2.41, "mean_Å": 2.62}, "Ta": {"count": 8, "shortest_Å": 2.98, "mean_Å": 3.28}}, "charge_e": 1.63, "volume_Å³": 12.6, "moment_μB": 0.0, "atoms_near": "B 1.99 0.56 1.25; B -1.70 1.81 -0.05; B -1.96 -1.46 0.49; B 2.41 -0.77 0.26; B -0.93 -1.38 1.99; B 2.01 -0.87 -1.42; B -0.47 -2.57 0.75; B 1.01 0.23 -2.54; B -0.70 -0.41 -2.64; B -0.99 2.24 1.51; Ta -2.66 0.00 -1.34; Ta 1.37 -1.82 2.13; Ta -2.64 0.42 1.61; Ta 2.55 1.59 -0.86; B -0.26 -0.30 3.20; Ta -1.29 -2.50 -1.59; Ta -0.36 2.14 -2.42; Ta 1.56 -2.94 -0.53; B 2.34 2.22 1.60"}, "host_atoms_displaced_over_1_Å_at_the_start": {"B": 5, "Ta": 1}, "rise_in_the_cell's_pressure_on_insertion_GPa": 5.05, "estimated_change_at_a_relaxed_volume_eV": {"solution_energy": -0.39}}}, {"cell": 2, "solution_energy_eV": {"r²SCAN": -0.53, "PBEsol": -0.54, "RPBE": -0.42}, "barrier_eV": {"r²SCAN": 3.48, "PBEsol": 3.74, "RPBE": 3.22}, "top_over_the_element_eV": {"r²SCAN": 2.95, "PBEsol": 3.21, "RPBE": 2.8}, "end_over_start_eV": {"r²SCAN": 3.13, "PBEsol": 3.33, "RPBE": 2.85}, "log10_of_the_hop's_rate_per_s": {"100 °C": {"r²SCAN": -34.1, "PBEsol": -37.7, "RPBE": -30.6, "spread": 7.1}, "400 °C": {"r²SCAN": -12.9, "PBEsol": -14.9, "RPBE": -11.0, "spread": 3.9}}, "in_r²SCAN": {"start's_distance_from_the_void_Å": 1.3, "at_the_start": {"neighbours": {"B": {"count": 12, "shortest_Å": 2.44, "mean_Å": 2.65}, "Ta": {"count": 10, "shortest_Å": 2.89, "mean_Å": 3.33}}, "charge_e": 1.58, "volume_Å³": 12.0, "moment_μB": 0.0, "atoms_near": "B -1.83 1.48 -0.61; B -1.67 -1.89 -0.12; B -1.71 -1.11 -1.58; B -2.07 1.19 1.00; B -1.66 0.47 -1.96; B 1.18 -1.90 -1.41; B 1.86 1.22 -1.44; B 1.42 -0.60 2.18; B -0.25 -0.76 2.57; B 1.16 2.43 -0.14; B -1.52 0.41 2.35; Ta 0.53 -2.75 0.72; B 2.33 -1.73 -0.23; Ta 0.59 1.49 2.45; Ta 2.89 0.77 0.59; Ta -0.14 2.23 -2.11; Ta 0.10 -0.55 -3.08; B 2.51 -1.53 1.43; Ta -1.06 3.33 0.42; Ta -3.54 -0.14 -0.28"}, "host_atoms_displaced_over_1_Å_at_the_start": {"B": 5, "Ta": 1}, "rise_in_the_cell's_pressure_on_insertion_GPa": 5.46, "estimated_change_at_a_relaxed_volume_eV": {"solution_energy": -0.46, "barrier": -0.55}, "at_the_top": {"neighbours": {"B": {"count": 8, "shortest_Å": 2.3, "mean_Å": 2.64}, "Ta": {"count": 10, "shortest_Å": 2.88, "mean_Å": 3.44}}, "charge_e": 1.64, "volume_Å³": 13.7, "moment_μB": 0.0, "atoms_near": "B 0.38 0.53 -2.21; B -0.08 -1.15 2.26; B 0.91 -2.35 -0.29; B -0.33 2.60 -0.12; B 1.00 -2.03 1.38; B -0.29 -2.38 -1.41; B 1.38 0.66 2.35; B 2.07 0.73 -1.83; Ta -0.91 1.04 2.52; Ta -1.56 1.84 -2.02; Ta 1.62 -1.49 -2.28; Ta 1.62 2.51 1.12; Ta -1.07 -2.96 0.75; B -3.08 0.97 -0.52; B -1.79 -1.20 2.49; B 3.24 -0.26 -0.95; Ta -1.26 -0.97 -3.04; B -2.94 0.05 -1.86; Ta 1.16 2.80 -1.82"}, "moving_most_across_the_top": "the guest", "at_the_end": {"neighbours": {"B": {"count": 10, "shortest_Å": 2.37}, "Ta": {"count": 9, "shortest_Å": 2.86, "mean_Å": 3.31}}, "charge_e": 1.59, "volume_Å³": 12.6, "moment_μB": 0.0}, "jump_Å": 2.56, "neighbours_left_behind": 13, "other_atoms_that_moved_over_1_Å": ["Ta 2.5"], "band": [[0.0, 0.0], [0.1, 0.74], [0.2, 1.92], [0.2, 2.75], [0.2, 3.2], [0.3, 3.27], [0.4, 3.23], [0.9, 3.66], [1.6], [2.2, 3.78], [2.6, 3.49]], "other_bands'_tops_eV": ["4.10 (unfinished)", "6.87 (unfinished)"], "moved_with_spin": false, "rise_in_the_cell's_pressure_from_start_to_top_GPa": 2.7}}, {"cell": 3, "took_the_site_of_a_host_atom": "Ta", "no_barrier": "The search confirmed no path to another well. That sets no bound on its barrier.", "solution_energy_eV": {"r²SCAN": 0.16, "PBEsol": -0.06, "RPBE": 0.22}, "in_r²SCAN": {"start's_distance_from_the_void_Å": 1.9, "at_the_start": {"neighbours": {"B": {"count": 13, "shortest_Å": 2.47, "mean_Å": 2.72}, "Ta": {"count": 9, "shortest_Å": 3.06, "mean_Å": 3.56}}, "charge_e": 1.73, "volume_Å³": 13.1, "moment_μB": 0.0, "atoms_near": "B 1.00 1.84 -1.31; B -2.04 -1.40 0.16; B -0.07 2.56 -0.19; B 1.22 0.45 -2.29; B 0.17 2.19 1.46; B -2.43 0.25 1.01; B 2.35 0.79 -0.96; B 1.15 -1.41 1.99; B 1.82 -2.00 0.59; B 0.89 -2.50 -0.83; B -0.16 -0.39 -2.85; B -2.60 -0.80 -1.28; Ta -0.42 -2.87 0.98; B -1.79 0.05 -2.50; Ta 3.12 0.00 1.31; Ta -2.03 2.57 1.07; Ta -2.90 1.50 -1.12; B 2.68 -2.21 -0.86; Ta 2.18 2.80 0.44; Ta -1.38 -2.40 -2.29"}, "host_atoms_displaced_over_1_Å_at_the_start": {"B": 4, "Ta": 1}, "rise_in_the_cell's_pressure_on_insertion_GPa": 4.81, "estimated_change_at_a_relaxed_volume_eV": {"solution_energy": -0.34}}}, {"cell": 3, "took_the_site_of_a_host_atom": "Ta", "solution_energy_eV": {"r²SCAN": 0.61, "PBEsol": 0.29, "RPBE": 0.51}, "barrier_eV": {"r²SCAN": 6.61, "PBEsol": 6.57, "RPBE": 6.25}, "top_over_the_element_eV": {"r²SCAN": 7.22, "PBEsol": 6.87, "RPBE": 6.75}, "end_over_start_eV": {"r²SCAN": 2.42, "PBEsol": 2.58, "RPBE": 2.24}, "log10_of_the_hop's_rate_per_s": {"100 °C": {"r²SCAN": -76.4, "PBEsol": -75.9, "RPBE": -71.5, "spread": 4.9}, "400 °C": {"r²SCAN": -36.3, "PBEsol": -36.1, "RPBE": -33.6, "spread": 2.7}}, "in_r²SCAN": {"start's_distance_from_the_void_Å": 1.9, "at_the_start": {"neighbours": {"B": {"count": 12, "shortest_Å": 2.5, "mean_Å": 2.66}, "Ta": {"count": 10, "shortest_Å": 3.09, "mean_Å": 3.49}}, "charge_e": 1.69, "volume_Å³": 12.6, "moment_μB": 0.0, "atoms_near": "B 1.75 1.78 -0.21; B 0.15 -0.35 -2.49; B 2.52 0.33 0.20; B -1.42 -1.15 1.79; B -1.51 -0.05 -2.10; B -2.00 0.57 1.60; B -0.81 1.83 1.70; B -1.21 -2.33 0.52; B 0.11 2.65 0.43; B 2.30 -1.49 -0.51; B 1.22 -1.65 -1.94; B -2.18 1.40 -1.46; Ta -3.02 -0.61 -0.32; Ta 1.80 1.65 2.06; B -1.15 2.77 -1.09; Ta -1.11 -2.33 -1.97; Ta 2.44 0.53 -2.19; Ta 2.46 -1.54 1.85; Ta -0.39 0.26 3.42; Ta 0.93 -3.38 -0.09"}, "host_atoms_displaced_over_1_Å_at_the_start": {"B": 1, "Ta": 1}, "rise_in_the_cell's_pressure_on_insertion_GPa": 4.75, "estimated_change_at_a_relaxed_volume_eV": {"solution_energy": -0.33, "barrier": -0.47}, "at_the_top": {"neighbours": {"B": {"count": 8, "shortest_Å": 2.24, "mean_Å": 2.69}, "Ta": {"count": 7, "shortest_Å": 2.47, "mean_Å": 3.06}}, "charge_e": 1.25, "volume_Å³": 13.3, "moment_μB": 0.0, "atoms_near": "B -2.05 0.81 -0.39; B -1.67 -0.61 -1.47; Ta 2.46 0.10 0.00; B -1.17 -2.17 -0.52; B 1.46 1.35 1.63; B -0.53 -2.37 1.30; Ta -0.94 2.07 1.60; Ta 0.68 -1.73 -2.11; Ta 0.72 -0.78 2.71; B 0.30 -2.94 -0.06; B 2.03 -2.27 -0.13; B 2.00 0.21 -2.40; B 2.02 1.92 -1.70; Ta -3.22 -1.10 0.09; B -2.39 2.47 -0.38; Ta -2.02 -1.24 2.58; B 0.75 1.28 3.18; B 2.70 -1.68 1.53; Ta 1.34 3.31 0.08"}, "moving_most_across_the_top": "the guest", "at_the_end": {"neighbours": {"B": {"count": 10, "shortest_Å": 2.54, "mean_Å": 2.72}, "Ta": {"count": 9, "shortest_Å": 2.74, "mean_Å": 3.28}}, "charge_e": 1.48, "volume_Å³": 13.2, "moment_μB": 0.0}, "jump_Å": 4.17, "neighbours_left_behind": 18, "other_atoms_that_moved_over_1_Å": ["Ta 2.6", "B 1.3"], "band": [[0.0, 0.0], [0.1, 0.09], [0.4, 1.26], [1.5, 5.33], [2.6, 6.69], [3.1, 6.53], [3.5, 5.34], [3.6, 4.88], [3.8, 4.26], [4.1, 3.1], [4.2, 2.41]], "other_bands'_tops_eV": ["6.69"], "moved_with_spin": false, "rise_in_the_cell's_pressure_from_start_to_top_GPa": 2.61}}], "run_times": ["a search for paths on the learned potential PET-MAD-S 1.6 (121 atoms): 3,099 s on 16 vCPUs (AMD EPYC).", "r²SCAN relaxations and elastic bands in our DFT code, for a guest in a void, 11 runs (121 atoms): 13 to 95 s each on one H100.", "searches for saddles and their ends with a learned potential, and not DFT, 7 runs (121 atoms): 3 to 78 s each on one shared H100.", "a search for paths on the learned potential PET-MAD-S 1.6, 6 runs (121 atoms): 503 to 2,496 s each on 4 vCPUs (AMD EPYC, Intel Xeon).", "searches for lower electronic states, and single points in r²SCAN, PBEsol and RPBE, in our DFT code, 6 runs (121 atoms): 29 to 91 s each on one H100.", "r²SCAN relaxation of an element's crystal in our DFT code (2 atoms): 22 s on 8 vCPUs (AMD EPYC).", "PBEsol relaxation of an element's crystal in our DFT code (2 atoms): 14 s on 8 vCPUs (AMD EPYC).", "RPBE relaxation of an element's crystal in our DFT code (2 atoms): 13 s on 8 vCPUs (AMD EPYC).", "searches for lower electronic states, and single points in r²SCAN, PBEsol and RPBE, in our DFT code, 3 runs (120 atoms): 27 to 29 s each on one H200."]}